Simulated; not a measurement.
{"formula": "Ac2GeTe", "space_group": "R-3m", "property": "optical response and colour of a metal", "method": {"name": "r²SCAN+rVV10", "program": "dft", "known_error": "In our tests on 21 metals, its reflectance near 633 nm missed the measured one by 4 percentage points in the median, but by 19 to 28 in copper, TiN and AuAl₂, and in an earlier test by 38 in VN."}, "notes": ["The spectrum is that of independent particles, without local fields or spin–orbit coupling. The free electrons' damping isn't calculated, but taken as 0.1 eV. The transitions between bands are smeared by 0.1 eV, and their lifetimes, which would smooth peaks and dips, are left out.", "A reflectance is a flat surface's at normal incidence, and the colour is that of its mirror reflection in daylight. They and ε are means over polarisations. The film is free-standing and has that mean ε, and the sunlight is AM1.5G. The sphere is far smaller than the wavelength, and a value for a range is a mean over photon energy. The dip is the lowest clear local minimum from 390 to 750 nm, and its place is only rough."], "caution": "Some of these results are doubtful; see the notes after them.", "structure": {"cell": {"a": 4.657, "c": 23.304}, "sites": [["Ac", "6c", 0, 0, 0.2592], ["Ge", "3a", 0, 0, 0], ["Te", "3b", 0, 0, 0.5]], "relaxed_in": "r²SCAN+rVV10", "starting_structure": "a calculated one from the Alexandria database"}, "values": {"unscreened_plasma_energy_of_free_electrons_eV": null, "polarisation_of_plasmon_and_onset": "none, as they are those of the mean ε", "lowest_plasmon_eV": null, "interband_onset_eV": null, "reflectance_percent": {"450 nm": 33, "550 nm": 27, "633 nm": 31, "650 nm": 32}, "permittivity_at_633_nm": {"ε1": 5.6, "ε2": 7.4}, "dip_in_reflectance": {"wavelength_nm": 580, "reflectance_percent": 26}, "interband_ε2": {"0.5 eV": 13, "0.75 eV": 10, "1 eV": 9.5, "1.25 eV": 9.8, "1.5 eV": 9.4, "2 eV": 6.8, "3 eV": 8.7, "5 eV": 10}, "colour_CIELAB": {"L*": 60, "a*": 4, "b*": -7, "C*": 8}, "sunlight_absorbed_by_an_opaque_piece_percent": 66, "daylight_through_a_10_nm_film_percent": 54, "width_of_hyperbolic_range_eV": 0.0, "absorption_of_a_small_sphere_in_water_um2_per_um3": {"400 to 700 nm": 10, "700 to 1350 nm": 5.6}, "mean_interband_ε2_from_800_to_2500_nm": 10}, "ground_state": {"method": "r²SCAN+rVV10", "program": "dft", "energy_above_hull_meV_per_atom": 0, "magnetic_order": "none"}, "notes_on_the_results": {"notes": ["In this method it is a semimetal, whose few free carriers depend on how the Fermi level is smeared. Their plasma energy comes out about 0.4 eV (0.5 across c and 0.3 along c), which is too rough to count as a value, and the plasmon gets none either.", "Up to 8 eV, the mean ε₂ of the transitions between bands has a local peak of 11 at 4.4 eV. It is already over 1 at 0.3 eV, the lowest energy that is looked at, so no onset is given.", "At 633 nm, depending on the polarisation, it reflects 30% across c and 33% along c, a contrast of 4 points by the unrounded values.", "Between 0.5 and 5 eV, a small sphere of it in water absorbs with its most prominent peak at 2.00 eV, where its cross-section for each volume is 12 μm² per μm³ and ε is 4.1 + 6.2i for the polarisation that absorbs most. By 5 eV that cross-section has risen further, to 45. The sphere's plasmon needs ε₁ near −3.5 and a small ε₂.", "The remaining notes are on the crystal's structure and ground state.", "The ground state's bands, in r²SCAN+rVV10, touch or overlap only slightly, and that functional can close a real gap."]}, "run_times": {"this_property": ["r²SCAN+rVV10 single point with independent-particle optics (4 atoms, 500 k-points, 64 empty bands, k·p interpolation between the k-points): 42 min on 4 vCPUs (Intel Xeon)."]}}